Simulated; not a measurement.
{"formula": "Sr2PdSi", "space_group": "Amm2", "property": "orbital make-up of the electronic states", "method": {"name": "r²SCAN, with Löwdin's projections of the states", "program": "our DFT code", "known_error": "In our tests on 61 crystals, our DFT code and VASP agreed within 0.05 eV on a centre and 1 point on a share nine times in ten, but another choice of orbitals often changes a share by 10 to 60% of itself, and typically moves a centre by 0.1 eV, or by 0.3 for an early metal's d and 0.7 for a metal's p."}, "notes": ["Our DFT code projects the states on free atoms' orbitals, made orthogonal by Löwdin's method, and our own script averages over energy, so counts and shares are approximate.", "A shell's centre is the mean energy of the middle 80% of its filled states, over all its element's atoms, and its marks are the means around their 10% and 90% points. Its count includes its share of the bonds, so a formally empty shell has one too.", "Energies are from the Fermi level, and states are counted down to −12 eV, or −17 for Si 3p. A shell may have gaps between its marks, so its centre is a mean and needn't be a level. Weight in a distant band can pull a mark far out, and the centre too.", "Densities of states are of both spins, and are converged to about 5%, except beside narrow peaks and in dips. Those at the Fermi level are averaged over about 0.1 eV, so beside a steep edge they take in its tail.", "The rest of the states lies in shells that aren't named, such as most elements' outer s, or in no orbital, as between the atoms. Most metals' empty p shells aren't projected on, so their neighbours' counts and shares take in part of that weight.", "The empty d shell of Sr is projected on for the shares, and not for the counts.", "The d shell of Sr is wide enough to take in part of the neighbours' states, so its weight at the Fermi level can be too high."], "caution": "The crystal's structure or ground state is in some doubt; see the notes after the results.", "structure": {"cell": {"a": 4.492, "b": 4.85, "c": 10.496}, "sites": [["Sr", "2a", 0, 0, 0], ["Sr", "2b", 0.5, 0, 0.292], ["Pd", "2a", 0, 0, 0.6899], ["Si", "2b", 0.5, 0, 0.6033]], "relaxed_in": "r²SCAN", "starting_structure": "a calculated one from the Alexandria database"}, "values": {"filled_shells": {"Pd 4d": {"electrons_per_atom": 9.5, "centre_eV": -3.23, "lower_mark_eV": -4.0, "upper_mark_eV": -2.2}, "Si 3p": {"electrons_per_atom": 3.8, "centre_eV": -1.93, "lower_mark_eV": -4.0, "upper_mark_eV": -0.4}}, "states_at_the_fermi_level_per_eV_per_atom": 0.53, "mean_states_per_eV_per_atom_in_ranges_from_the_fermi_level": {"−1.5 to 0 eV": 0.57, "−0.3 to 0 eV": 0.47, "0 to 0.3 eV": 0.53, "0 to 1.5 eV": 0.61}, "shares_at_the_fermi_level_percent": {"Sr 4d": 44, "Si 3p": 29, "Pd 4d": 11, "the rest": 16}, "states_at_the_fermi_level_per_eV_per_atom_of_its_element": {"Sr 4d": 0.46, "Pd 4d": 0.23, "Si 3p": 0.62}}, "ground_state": {"method": "r²SCAN", "program": "our DFT code", "energy_above_hull_meV_per_atom": 37, "magnetic_order": "none"}, "notes_on_the_results": {"notes": ["Within 1.5 eV of the Fermi level the density of states, per eV and atom and averaged over about 0.1 eV, is highest (1.04) at the upper end of that range. Within 1.5 eV of the Fermi level it is lowest (0.45) at −0.25 eV.", "The remaining notes are on the crystal's structure and ground state.", "Another structure of this formula, one from Alexandria in space group R3m, lies 8 meV per atom below the crystal."]}, "run_times": {"this_property": ["Our DFT code, r²SCAN single point with density of states, 2 runs (4 atoms, 8×8×8 k-mesh, 15×15×15 k-mesh for the density of states): 12 s each on 16 vCPUs (AMD EPYC).", "Of these, the runs added for the analysis of the shells (methods run: r²SCAN) used 3.2 vCPU-minutes.", "Of these, the runs added for the analysis of the Fermi level (methods run: r²SCAN) used 3.2 vCPU-minutes.", "A calculation may also rest on runs that weren't added for it."]}}